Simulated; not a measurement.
{"step": "IrCl2* + H* → IrCl* + HCl*", "face": "IrSi(011)", "about": "Part of a network of reactions for the thermal atomic layer deposition of IrSi on itself. The slab was cut from the crystal at rev-vdW-DF2's lattice (a = 5.556, b = 3.295, c = 6.265 Å), and is 7.4 Å thick, with its lowest 50% of atoms held and Si outermost. In rev-vdW-DF2 it had the lowest surface energy, by only 1 to 3%, of 38 endings of 9 low-index faces that aren't polar, each in its smallest cell, at chemical potentials midway between those of the film's equilibria with its two neighbouring solids. In rev-vdW-DF2's tests of this slab with Cl, CO and an adatom, a finer k-mesh than the energies' moved an energy of adsorption by up to 0.03 eV (1.6%), and more held layers by 0.07 eV (4.1%), where the percentages are of those energies' mean size.", "method": "Plane-wave PAW DFT in our DFT code. rev-vdW-DF2 made the structures and vibrations, from starts that learned potentials proposed, and r²SCAN+rVV10, optB88-vdW and RPBE are single points on those structures. optB88-vdW is close kin to rev-vdW-DF2, so their agreement shows little, and RPBE has no dispersion, so it binds large fragments too weakly. A star marks what is adsorbed. Each fragment is alone in its cell on a clean face, where a film that grows is crowded and rough. Energies are electronic, with no zero-point energy unless they say so. The slab is Ir48Si48, with its lowest 48 atoms held, in a cell of 1.57 nm² by 25 Å, with a dipole correction. Its k-mesh is 2×2 shifted for structures and 2×2 shifted for energies, which are extrapolated from a Gaussian smearing of 0.2 eV. Each energy had a search for lower electronic states. rev-vdW-DF2's also tested for a magnet, and the other methods have spin only where it found one. Wavenumbers are with the slab held still, so by the reduced mass the stretch of a bond to one of its atoms is too low, by up to about half where that atom is much the lighter. Reactants and products are each at their lowest found, and apart, from runs that aren't among those timed here. Atoms count as bonded within 1.22 times the sum of their covalent radii plus 0.1 Å, and hollows of different stacking aren't told apart.", "search": "The learned potential PET-MAD began 18 scans and 40 guesses with the bonds half made, and refined the lowest, which it also tried at 24 other places. Another learned potential climbed from 32 copies of the lowest tops. DFT tried 3 of the lowest paths, and a lower one may exist. Moves between sites and conformers are taken to be faster than the step. One calculator jumped between all these structures, which is the likely cause of any warning on its trajectory's energy.", "known_errors": ["Against 15 barriers of small molecules on Ru, Rh, Ir and NiAl, derived from measurements (three are those of functionals that match molecular beams, one of them RPBE), the mean absolute error was 0.41 eV (46% of the mean size) in rev-vdW-DF2, 0.50 (55%) in r²SCAN+rVV10, 0.35 (39%) in optB88-vdW and 0.16 (18%) in RPBE. On average rev-vdW-DF2 put the 7 from the gas 0.56 eV (77%) too low, the 5 splittings on the surface 0.29 eV (31%) too low and the 3 recombinations 0.28 eV (22%) too high. In rev-vdW-DF2, 29 differences between them of over 0.2 eV (0.87 on average) were 58% off, and 86% had the right sign. So rev-vdW-DF2 missed our pass mark (0.2 eV and 25%, with differences under 50% off and 85% right in sign). RPBE met it. Trends between faces are barely tested. No measured case had a halogen, a precursor or a large ligand, or was on Mo or a silicide.", "In all 26 whole reactions that were checked against tabulated enthalpies (of metal halides, carbonyls and RuO₄), all four methods put the way from the gaseous precursor to the film too far uphill, by a mean 1.6 to 1.9 eV a molecule (47% to 57% of the mean size). Their spread doesn't show this error, and how it's shared among the steps is unknown.", "A random 162 steps were searched again on PET-MAD alone, about three times as hard and from another seed. In rev-vdW-DF2 its top was over 0.1 eV lower (about 14% of a typical barrier) in 24, and that much higher in 11. Only 10 of the lower ones were converged saddles that lead to the products, and those were at most 0.5 eV lower.", "As a test of the program alone, VASP made r²SCAN+rVV10 single points on the same structures for 1099 steps of smaller fragments without spin. Its barriers differed from our DFT code's by a mean 0.004 eV (0.6% of their mean size), and by at most 0.03."], "outcome": "The top is a saddle that was converged on DFT's forces, with a negative curvature along its mode. DFT relaxations from its two sides gave the structures before and after it. Those could stop at 0.05 eV/Å, so either may be a shelf and no true minimum.", "top_above_the_reactants_eV": {"rev-vdW-DF2": 1.17, "r²SCAN+rVV10": 1.3, "optB88-vdW": 1.07, "RPBE": 0.77, "range": "0.53 eV, 49% of their mean size (0.23 eV without RPBE)"}, "reaction_energy_eV": {"rev-vdW-DF2": 0.85, "r²SCAN+rVV10": 1.08, "optB88-vdW": 0.71, "RPBE": 0.68, "range": "0.40 eV, 48% of their mean size (0.37 eV without RPBE)", "signs": "agree"}, "rates": {"about": "By transition-state theory, at kT/h over the highest in free energy of the top and the two sides, with no tunnelling, diffusion or count of equivalent paths. Where two fragments meet, a constant is per site, and is to be multiplied by both coverages. The adsorbate's atoms vibrate harmonically on a rigid slab, with imaginary modes and those under 50 cm⁻¹ raised to that, which understates the entropy of what is loosely bound.", "°C": [200, 300, 400], "forward": {"rev-vdW-DF2_zero_point_change_to_the_top_eV": -0.09, "rev-vdW-DF2_prefactor_over_the_top_at_300_°C_per_s": "1.8e+13", "log10_rate_constant_per_s": {"rev-vdW-DF2": [1.8, 3.8, 5.3], "r²SCAN+rVV10": [0.4, 2.6, 4.3], "optB88-vdW": [2.8, 4.6, 6.0], "RPBE": [6.0, 7.3, 8.2], "range": [5.6, 4.7, 3.9], "range_without_RPBE": [2.4, 2.0, 1.7]}}, "backward": {"rev-vdW-DF2_zero_point_change_to_the_top_eV": -0.08, "rev-vdW-DF2_prefactor_over_the_top_at_300_°C_per_s": "1.2e+12", "log10_rate_constant_per_s": {"rev-vdW-DF2": [9.5, 10.0, 10.3], "r²SCAN+rVV10": [10.5, 10.8, 11.0], "optB88-vdW": [9.1, 9.6, 10.0], "RPBE": [12.0, 12.0, 12.0], "range": [2.9, 2.4, 2.0], "range_without_RPBE": [1.4, 1.2, 1.0]}}}, "in_rev-vdW-DF2": {"apart": {"IrCl2*": "Ir to 4 Ir and 2 Si; Cl to 1 Si (×2)", "H*": "H to 1 Ir", "IrCl*": "Ir to 4 Ir and 2 Si", "HCl*": "no bond to the slab"}, "along_the_path": {"before": {"eV_against_the_top_on_the_structures_mesh": -1.0, "parting_Ir1–Cl2_Å": 2.72, "forming_Cl2–H4_Å": 2.78, "bonded": "Ir to 2 Ir and 2 Si; Cl to 1 Si; H to 1 Ir"}, "top": {"eV_against_the_top_on_the_structures_mesh": 0.0, "parting_Ir1–Cl2_Å": 3.58, "forming_Cl2–H4_Å": 1.51, "bonded": "Ir to 2 Ir and 2 Si; H to 1 Ir"}, "after": {"eV_against_the_top_on_the_structures_mesh": -0.17, "parting_Ir1–Cl2_Å": 5.08, "forming_Cl2–H4_Å": 1.34, "bonded": "Ir to 2 Ir and 2 Si"}}, "at_the_top": {"bonds_to_the_slab_Å": {"Ir1–Si(s)": [2.29, 2.35], "Ir1–Ir(s)": [2.69, 2.81], "H4–Ir(s)": [1.93]}, "own_bonds_Å": {"Ir1–Cl3": 2.2, "Cl2–H4": 1.51}, "bader_charge_e": -1.09, "bader_charges_e": {"Ir1": -0.51, "Cl2": -0.42, "Cl3": -0.39, "H4": 0.22}, "work_function_eV": {"clean": 4.95, "with_it": 5.5}, "d_band_centre_of_the_bonded_atoms_when_clean_eV": -2.1, "largest_move_of_a_slab_atom_Å": 0.18, "wavenumbers_cm-1": "376i 28 39 54 89 101 133 156 306 385 541 812", "structure_Å": "Ir1 0.00 0.00 1.54; Cl2 -0.13 3.45 2.46; Cl3 0.58 -0.49 3.61; H4 0.19 4.07 1.12; Ir(s) 0.94 -0.32 -0.97; Ir(s) -1.63 0.72 -0.63; Si(s) 0.33 1.88 0.17; Si(s) -0.96 -1.53 0.13; Ir(s) 0.60 4.12 -0.76"}}, "run_times": ["a search for a fragment's poses with the learned potential PET-MAD (99 atoms): 337 s on 16 vCPUs (AMD EPYC).", "a search for a step's saddles with the learned potential PET-MAD (100 atoms): 4,666 s on 16 vCPUs (Intel Xeon).", "rev-vdW-DF2 search for a saddle and its ends in our DFT code, with the learned potential PET-MAD choosing the steps, 2 runs (100 atoms): 618 to 4,417 s each on 16 vCPUs (AMD EPYC, Intel Xeon).", "rev-vdW-DF2 relaxation of a slab in our DFT code (96 atoms): 55 s on 16 vCPUs (AMD EPYC).", "rev-vdW-DF2 single point on a slab in our DFT code, with a search for lower electronic states, 3 runs (96 to 100 atoms): 29 to 403 s each on 16 vCPUs (AMD EPYC).", "r²SCAN+rVV10 single point on a slab in our DFT code, with a search for lower electronic states, 2 runs (96 to 100 atoms): 116 to 130 s each on 16 vCPUs (AMD EPYC).", "optB88-vdW single point on a slab in our DFT code, with a search for lower electronic states, 2 runs (96 to 100 atoms): 31 to 39 s each on 16 vCPUs (AMD EPYC).", "RPBE single point on a slab in our DFT code, with a search for lower electronic states, 2 runs (96 to 100 atoms): 21 to 74 s each on 16 vCPUs (AMD EPYC, Intel Xeon).", "searches for saddles and their ends with a learned potential, and not DFT (100 atoms): 27 s on one shared H100.", "rev-vdW-DF2 force constants of an adsorbate by finite differences in our DFT code (100 atoms): 532 s on 16 vCPUs (Intel Xeon)."]}